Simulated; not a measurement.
{"formula": "Au2B2Se3S", "space_group": "C2", "property": "piezoelectric response", "method": {"name": "r²SCAN, from the Berry phases and stresses of strained cells, the Born charges and the vibrations at Γ, at 0 K", "program": "dft", "known_error": "In our tests of r²SCAN on three crystals like wurtzite, d₃₃ was 2 to 20% from the measured one, and a soft crystal's coefficients, or those whose electrons' and atoms' parts largely cancel, can be much further off."}, "notes": ["The values leave out spin–orbit coupling.", "The remaining notes are on the crystal's structure and ground state.", "The gap in r²SCAN is typically 20 to 30% too narrow, by our tests."], "caution": "The crystal's structure or ground state is in some doubt; see the notes after the results.", "values": {"largest_longitudinal_e_C_per_m2": null, "largest_longitudinal_d_pC_per_N": null, "largest_shear_d_pC_per_N": null, "size_of_hydrostatic_d_pC_per_N": null, "largest_longitudinal_g_mV_m_per_N": null, "largest_thickness_coupling_k2_percent": null, "largest_shear_thickness_coupling_k2_percent": null, "largest_clamped_film_e31f_C_per_m2": null, "largest_harvesting_figure_GPa": null, "e_C_per_m2": null, "d_pC_per_N": null}, "structure": {"cell": {"a": 10.797, "b": 5.687, "c": 5.507, "beta": 120.98}, "sites": [["Au", "4c", 0.1133, 0, 0.7947], ["B", "4c", 0.1219, 0.5025, 0.3771], ["Se", "2a", 0, 0.69, 0], ["Se", "4c", 0.2313, 0.2325, 0.3024], ["S", "2b", 0, 0.3539, 0.5]], "relaxed_in": "r²SCAN", "starting_structure": "a guess, made by putting other elements into a structure that a learned potential had relaxed, and scaling its cell"}, "ground_state": {"method": "r²SCAN", "program": "dft", "energy_above_hull_meV_per_atom": 235, "magnetic_order": "none"}, "notes_on_the_results": {"notes": ["No reliable coefficients were found. A vibration at Γ is imaginary, at 24i cm⁻¹, so in r²SCAN the crystal would distort, unless zero-point motion or heat holds it. The response to a strain is given only at a minimum. That vibration's kinetic energy is 69% Au and 28% Se. Moving the atoms along the vibration at 24i cm⁻¹ would lower the space group to P1.", "The remaining notes are on the crystal's structure and ground state.", "The crystal's relaxation moved far from the starting structure."]}, "run_times": {"this_property": ["r²SCAN DFPT Γ-point phonons, permittivity and Born charges with their ground state (8 atoms, 144 k-points, further k-points of its own for the field's response): 54 s on 16 vCPUs (AMD EPYC).", "r²SCAN DFPT Γ-point phonons with their ground state (8 atoms, 600 k-points): 53 s on 16 vCPUs (AMD EPYC).", "Together these used 29 vCPU-minutes."]}}